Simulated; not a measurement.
{"series": "Ions by the loss of X from SnMeX3, in the gas", "what_changes": "the ligand X", "about": "These values are gathered from the members' own records, and the series may have further members that aren't given here. A pair of members is compared in the methods that have both. The methods disagree on it if two put it in opposite orders, each by more than any stated margin, and it's otherwise too close to tell if one is within that margin. Signs are counted likewise. A percentage is null where the mean size is within the margin. Agreement between methods doesn't show that they're right.", "quantities": [{"quantity": "the threshold at 0 K of dissociative attachment, with the electron on what is lost, in eV", "methods_and_checks": ["A threshold is the least energy that an electron has to bring for the parts at rest, with no barrier or resonance calculated, and a negative one means that the step gives out energy. Single points in PySCF, in a triple-zeta basis with diffuse functions (quadruple zeta for CCSD(T)), on ωB97X-D3(BJ) structures, with a shared spin–orbit shift and, unless the value is vertical, zero-point energy. A member may never have been made. Each ion has the lowest form that any start reached. Other isomers weren't searched for, and may lie lower. Thresholds of attachment aren't checked against measurements."], "members": [{"member": "e⁻ + SnH3Me → SnH2Me + H⁻ (X = H)", "ωB97M-V": 2.46, "PBE0-D3(BJ)": 2.53, "r²SCAN-D4": 2.44, "B2GP-PLYP-D3(BJ)": 2.65, "CCSD(T)": 2.52}, {"member": "e⁻ + SnMeF3 → SnMeF2 + F⁻ (X = F)", "ωB97M-V": 1.53, "PBE0-D3(BJ)": 1.49, "r²SCAN-D4": 1.5, "B2GP-PLYP-D3(BJ)": 1.48, "CCSD(T)": 1.64}, {"member": "e⁻ + SnMeCl3 → SnMeCl2 + Cl⁻ (X = Cl)", "ωB97M-V": 0.2, "PBE0-D3(BJ)": 0.2, "r²SCAN-D4": 0.13, "B2GP-PLYP-D3(BJ)": 0.22, "CCSD(T)": 0.29}, {"member": "e⁻ + SnMeBr3 → SnMeBr2 + Br⁻ (X = Br)", "ωB97M-V": -0.1, "PBE0-D3(BJ)": -0.09, "r²SCAN-D4": -0.18, "B2GP-PLYP-D3(BJ)": -0.05, "CCSD(T)": -0.05}, {"member": "e⁻ + SnMeI3 → SnMeI2 + I⁻ (X = I)", "ωB97M-V": -0.46, "PBE0-D3(BJ)": -0.43, "r²SCAN-D4": -0.56, "B2GP-PLYP-D3(BJ)": -0.34, "CCSD(T)": -0.42}, {"member": "e⁻ + SnMe(NH2)3 → SnMe(NH2)2 + NH2⁻ (X = NH2, amido)", "ωB97M-V": 2.51, "PBE0-D3(BJ)": 2.48, "r²SCAN-D4": 2.33, "B2GP-PLYP-D3(BJ)": 2.48, "CCSD(T)": 2.52}, {"member": "e⁻ + SnMe(NMe2)3 → SnMe(NMe2)2 + NMe2⁻ (X = NMe2, dimethylamido)", "ωB97M-V": 2.08, "PBE0-D3(BJ)": 1.94, "r²SCAN-D4": 1.69, "B2GP-PLYP-D3(BJ)": 2.08}, {"member": "e⁻ + SnMe(OH)3 → SnMe(OH)2 + OH⁻ (X = OH, hydroxo)", "ωB97M-V": 2.21, "PBE0-D3(BJ)": 2.19, "r²SCAN-D4": 2.12, "B2GP-PLYP-D3(BJ)": 2.16, "CCSD(T)": 2.25}, {"member": "e⁻ + SnMe(OMe)3 → SnMe(OMe)2 + OCH3⁻ (X = OMe, methoxo)", "ωB97M-V": 1.8, "PBE0-D3(BJ)": 1.68, "r²SCAN-D4": 1.58, "B2GP-PLYP-D3(BJ)": 1.8}], "agreement": {"margin": 0.05, "all methods": {"on_each_member's_sign": {"agree": 8, "disagree": 0, "too_close_to_tell": 1}, "on_each_pair's_order": {"agree": 35, "disagree": 0, "too_close_to_tell": 1}}, "PBE0-D3(BJ) against ωB97M-V": {"on_each_member's_sign": {"agree": 9, "disagree": 0}, "on_each_pair's_order": {"agree": 35, "disagree": 0, "too_close_to_tell": 1}, "mean_difference": -0.0267, "mean_absolute_difference_as_percent_of_the_mean_size": 3.4, "mean_absolute_difference_in_changes_between_members_as_percent_of_their_mean_size": 5.9}, "r²SCAN-D4 against ωB97M-V": {"on_each_member's_sign": {"agree": 9, "disagree": 0}, "on_each_pair's_order": {"agree": 35, "disagree": 0, "too_close_to_tell": 1}, "mean_difference": -0.131, "mean_absolute_difference_as_percent_of_the_mean_size": 8.8, "mean_absolute_difference_in_changes_between_members_as_percent_of_their_mean_size": 9.5}, "B2GP-PLYP-D3(BJ) against ωB97M-V": {"on_each_member's_sign": {"agree": 8, "disagree": 0, "too_close_to_tell": 1}, "on_each_pair's_order": {"agree": 35, "disagree": 0, "too_close_to_tell": 1}, "mean_difference": 0.0278, "mean_absolute_difference_as_percent_of_the_mean_size": 3.8, "mean_absolute_difference_in_changes_between_members_as_percent_of_their_mean_size": 6.8}, "CCSD(T) against ωB97M-V": {"on_each_member's_sign": {"agree": 6, "disagree": 0, "too_close_to_tell": 1}, "on_each_pair's_order": {"agree": 20, "disagree": 0, "too_close_to_tell": 1}, "mean_difference": 0.0571, "mean_absolute_difference_as_percent_of_the_mean_size": 4.2, "mean_absolute_difference_in_changes_between_members_as_percent_of_their_mean_size": 2.6}}}, {"quantity": "the threshold at 0 K of dissociative ionisation, in eV", "methods_and_checks": ["A threshold is the least energy that an electron has to bring for the parts at rest, with no barrier or resonance calculated, and a negative one means that the step gives out energy. Single points in PySCF, in a triple-zeta basis with diffuse functions (quadruple zeta for CCSD(T)), on ωB97X-D3(BJ) structures, with a shared spin–orbit shift and, unless the value is vertical, zero-point energy. A member may never have been made. Each ion has the lowest form that any start reached. Other isomers weren't searched for, and may lie lower. The check that follows covers only the members that are marked as within it. On 16 measured thresholds of dissociative ionisation (of halomethanes, three hydrides and three carbonyls), ωB97M-V is off by a mean of 0.25 eV (2.1%), which passes the limit of 3% that was set beforehand, as do its trends."], "members": [{"member": "e⁻ + SnH3Me → SnH2Me⁺ + H + 2 e⁻ (X = H)", "ωB97M-V": 10.3, "PBE0-D3(BJ)": 10.22, "r²SCAN-D4": 10.33, "B2GP-PLYP-D3(BJ)": 10.22, "CCSD(T)": 10.37}, {"member": "e⁻ + SnMeF3 → SnMeF2⁺ + F + 2 e⁻ (X = F)", "ωB97M-V": 13.21, "PBE0-D3(BJ)": 13.07, "r²SCAN-D4": 13.22, "B2GP-PLYP-D3(BJ)": 13.18, "CCSD(T)": 13.32}, {"member": "e⁻ + SnMeCl3 → SnMeCl2⁺ + Cl + 2 e⁻ (X = Cl)", "ωB97M-V": 11.57, "PBE0-D3(BJ)": 11.51, "r²SCAN-D4": 11.58, "B2GP-PLYP-D3(BJ)": 11.5, "CCSD(T)": 11.59}, {"member": "e⁻ + SnMeBr3 → SnMeBr2⁺ + Br + 2 e⁻ (X = Br)", "ωB97M-V": 10.71, "PBE0-D3(BJ)": 10.74, "r²SCAN-D4": 10.8, "B2GP-PLYP-D3(BJ)": 10.73, "CCSD(T)": 10.78}, {"member": "e⁻ + SnMeI3 → SnMeI2⁺ + I + 2 e⁻ (X = I)", "ωB97M-V": 9.76, "PBE0-D3(BJ)": 9.8, "r²SCAN-D4": 9.78, "B2GP-PLYP-D3(BJ)": 9.79, "CCSD(T)": 9.75}, {"member": "e⁻ + SnMe(NH2)3 → SnMe(NH2)2⁺ + NH2 + 2 e⁻ (X = NH2, amido)", "ωB97M-V": 9.46, "PBE0-D3(BJ)": 9.33, "r²SCAN-D4": 9.3, "B2GP-PLYP-D3(BJ)": 9.4, "CCSD(T)": 9.55}, {"member": "e⁻ + SnMe(NMe2)3 → SnMe(NMe2)2⁺ + NMe2 + 2 e⁻ (X = NMe2, dimethylamido)", "ωB97M-V": 8.61, "PBE0-D3(BJ)": 8.42, "r²SCAN-D4": 8.3, "B2GP-PLYP-D3(BJ)": 8.53}, {"member": "e⁻ + SnMe(OH)3 → SnMe(OH)2⁺ + OH + 2 e⁻ (X = OH, hydroxo)", "ωB97M-V": 11.13, "PBE0-D3(BJ)": 10.98, "r²SCAN-D4": 11.03, "B2GP-PLYP-D3(BJ)": 11.09, "CCSD(T)": 11.24}, {"member": "e⁻ + SnMe(OMe)3 → SnMe(OMe)2⁺ + OCH3 + 2 e⁻ (X = OMe, methoxo)", "ωB97M-V": 10.26, "PBE0-D3(BJ)": 10.06, "r²SCAN-D4": 10.06, "B2GP-PLYP-D3(BJ)": 10.24}], "agreement": {"margin": 0.05, "all methods": {"on_each_member's_sign": {"agree": 9, "disagree": 0}, "on_each_pair's_order": {"agree": 35, "disagree": 0, "too_close_to_tell": 1}}, "PBE0-D3(BJ) against ωB97M-V": {"on_each_member's_sign": {"agree": 9, "disagree": 0}, "on_each_pair's_order": {"agree": 35, "disagree": 0, "too_close_to_tell": 1}, "mean_difference": -0.0978, "mean_absolute_difference_as_percent_of_the_mean_size": 1.1, "mean_absolute_difference_in_changes_between_members_as_percent_of_their_mean_size": 6.7}, "r²SCAN-D4 against ωB97M-V": {"on_each_member's_sign": {"agree": 9, "disagree": 0}, "on_each_pair's_order": {"agree": 35, "disagree": 0, "too_close_to_tell": 1}, "mean_difference": -0.0678, "mean_absolute_difference_as_percent_of_the_mean_size": 1.0, "mean_absolute_difference_in_changes_between_members_as_percent_of_their_mean_size": 9.9}, "B2GP-PLYP-D3(BJ) against ωB97M-V": {"on_each_member's_sign": {"agree": 9, "disagree": 0}, "on_each_pair's_order": {"agree": 35, "disagree": 0, "too_close_to_tell": 1}, "mean_difference": -0.0367, "mean_absolute_difference_as_percent_of_the_mean_size": 0.5, "mean_absolute_difference_in_changes_between_members_as_percent_of_their_mean_size": 3.1}, "CCSD(T) against ωB97M-V": {"on_each_member's_sign": {"agree": 7, "disagree": 0}, "on_each_pair's_order": {"agree": 21, "disagree": 0}, "mean_difference": 0.0657, "mean_absolute_difference_as_percent_of_the_mean_size": 0.6, "mean_absolute_difference_in_changes_between_members_as_percent_of_their_mean_size": 3.6}}}, {"quantity": "the threshold at 0 K of dissociative attachment, with the electron on what remains, in eV", "methods_and_checks": ["A threshold is the least energy that an electron has to bring for the parts at rest, with no barrier or resonance calculated, and a negative one means that the step gives out energy. Single points in PySCF, in a triple-zeta basis with diffuse functions (quadruple zeta for CCSD(T)), on ωB97X-D3(BJ) structures, with a shared spin–orbit shift and, unless the value is vertical, zero-point energy. A member may never have been made. Each ion has the lowest form that any start reached. Other isomers weren't searched for, and may lie lower. Thresholds of attachment aren't checked against measurements."], "members": [{"member": "e⁻ + SnH3Me → SnH2Me⁻ + H (X = H)", "ωB97M-V": 1.53, "PBE0-D3(BJ)": 1.46, "r²SCAN-D4": 1.44, "B2GP-PLYP-D3(BJ)": 1.48, "CCSD(T)": 1.5}, {"member": "e⁻ + SnMeF3 → SnMeF2⁻ + F (X = F)", "ωB97M-V": 2.0, "PBE0-D3(BJ)": 1.96, "r²SCAN-D4": 2.07, "B2GP-PLYP-D3(BJ)": 1.96, "CCSD(T)": 2.08}, {"member": "e⁻ + SnMeCl3 → SnMeCl2⁻ + Cl (X = Cl)", "ωB97M-V": 0.66, "PBE0-D3(BJ)": 0.71, "r²SCAN-D4": 0.7, "B2GP-PLYP-D3(BJ)": 0.59, "CCSD(T)": 0.64}, {"member": "e⁻ + SnMeBr3 → SnMeBr2⁻ + Br (X = Br)", "ωB97M-V": -0.05, "PBE0-D3(BJ)": 0.11, "r²SCAN-D4": 0.1, "B2GP-PLYP-D3(BJ)": 0.01, "CCSD(T)": -0.02}, {"member": "e⁻ + SnMeI3 → SnMeI2⁻ + I (X = I)", "ωB97M-V": -0.77, "PBE0-D3(BJ)": -0.58, "r²SCAN-D4": -0.65, "B2GP-PLYP-D3(BJ)": -0.63, "CCSD(T)": -0.74}, {"member": "e⁻ + SnMe(NH2)3 → SnMe(NH2)2⁻ + NH2 (X = NH2, amido)", "ωB97M-V": 1.37, "PBE0-D3(BJ)": 1.34, "r²SCAN-D4": 1.19, "B2GP-PLYP-D3(BJ)": 1.32, "CCSD(T)": 1.36}, {"member": "e⁻ + SnMe(NMe2)3 → SnMe(NMe2)2⁻ + NMe2 (X = NMe2, dimethylamido)", "ωB97M-V": 0.55, "PBE0-D3(BJ)": 0.5, "r²SCAN-D4": 0.28, "B2GP-PLYP-D3(BJ)": 0.61}, {"member": "e⁻ + SnMe(OH)3 → SnMe(OH)2⁻ + OH (X = OH, hydroxo)", "ωB97M-V": 1.63, "PBE0-D3(BJ)": 1.61, "r²SCAN-D4": 1.58, "B2GP-PLYP-D3(BJ)": 1.61, "CCSD(T)": 1.68}, {"member": "e⁻ + SnMe(OMe)3 → SnMe(OMe)2⁻ + OCH3 (X = OMe, methoxo)", "ωB97M-V": 0.8, "PBE0-D3(BJ)": 0.74, "r²SCAN-D4": 0.66, "B2GP-PLYP-D3(BJ)": 0.89}], "agreement": {"margin": 0.05, "all methods": {"on_each_member's_sign": {"agree": 8, "disagree": 0, "too_close_to_tell": 1}, "on_each_pair's_order": {"agree": 34, "disagree": 0, "too_close_to_tell": 2}}, "PBE0-D3(BJ) against ωB97M-V": {"on_each_member's_sign": {"agree": 8, "disagree": 0, "too_close_to_tell": 1}, "on_each_pair's_order": {"agree": 35, "disagree": 0, "too_close_to_tell": 1}, "mean_difference": 0.0144, "mean_absolute_difference_as_percent_of_the_mean_size": 7.2, "mean_absolute_difference_in_changes_between_members_as_percent_of_their_mean_size": 10.2}, "r²SCAN-D4 against ωB97M-V": {"on_each_member's_sign": {"agree": 8, "disagree": 0, "too_close_to_tell": 1}, "on_each_pair's_order": {"agree": 35, "disagree": 0, "too_close_to_tell": 1}, "mean_difference": -0.0389, "mean_absolute_difference_as_percent_of_the_mean_size": 11.9, "mean_absolute_difference_in_changes_between_members_as_percent_of_their_mean_size": 16.7}, "B2GP-PLYP-D3(BJ) against ωB97M-V": {"on_each_member's_sign": {"agree": 8, "disagree": 0, "too_close_to_tell": 1}, "on_each_pair's_order": {"agree": 35, "disagree": 0, "too_close_to_tell": 1}, "mean_difference": 0.0133, "mean_absolute_difference_as_percent_of_the_mean_size": 6.2, "mean_absolute_difference_in_changes_between_members_as_percent_of_their_mean_size": 8.4}, "CCSD(T) against ωB97M-V": {"on_each_member's_sign": {"agree": 6, "disagree": 0, "too_close_to_tell": 1}, "on_each_pair's_order": {"agree": 21, "disagree": 0}, "mean_difference": 0.0186, "mean_absolute_difference_as_percent_of_the_mean_size": 3.1, "mean_absolute_difference_in_changes_between_members_as_percent_of_their_mean_size": 4.1}}}]}